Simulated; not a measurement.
{"material": "amorphous SiO₂/largely crystalline HfO₂ with an oxide layer of 75% Li and 25% Pb", "family": "dipole layers between amorphous silica and largely crystalline hafnia", "design": {"dopant": "Li", "codopant": "Pb", "share": 25}, "added_cations_1e14_per_cm2": {"Li": 5.44, "Pb": 1.81}, "method": "Learned potentials made this structure. NEP89 quenched the two films, and PET-MAD relaxed them, and then, with every mass set to 25 u, melted the middle of the stack at 5000 K, held it at 3200 K for 4.5 ps, cooled it to 1400 K in 9 ps and then to 100 K, and relaxed it. r²SCAN at 500 eV (PAW, Γ point, dipole correction) then relaxed it for up to 12 steps, towards 0.12 eV/Å. Atoms tagged 0 stayed where the potentials put them, and those tagged 2 moved as one body. The undoped stacks' and crystalline oxides' values were calculated beforehand in the DFT code, with the same PAW files. A threshold shift is the vacuum step of a blank, which is the same stack with a layer of HfO₂, less this stack's.", "check_against_measurements": "This method missed its check: for six elements, differences between mean shifts were 0.32 V off, where 0.25 was allowed and predicting no change gives 0.44. That supports a large change's direction, and not its size. The other quantities are unchecked. No measured shift was compared for Li. No measured shift was compared for Pb.", "limits": "There is no silicon channel, gate metal or fixed charge, and the layer was put at the interface by hand. The potentials have no explicit long-range electrostatics. PET-MAD's energies favour large dipoles more than r²SCAN's do, so it probably exaggerates differences between layers. The slab's free faces can set its gap. The melt's height is fixed by an assumed volume for each oxide, which the added thickness mostly repeats.", "note": "This is one small glass. Its step scatters from glass to glass by 0.6 to 1.2 V, depending on the layer, so only the mean of many is a prediction. A state's shares are as the DFT code divides it among the atoms, and another division would give other shares.", "zero_of_the_shifts": "The blank only adds HfO₂ to HfO₂, which should shift nothing, yet its vacuum step lies 0.26 ± 0.05 V from that of the stack with no layer, for an unknown cause. So the zero of these shifts is unsure by about that much, and those from the blank were mostly more negative than the measured ones.", "threshold_shift_of_all_cells_V": {"mean": -0.996, "standard_error": 0.079, "cells": 126, "mean_from_the_stack_with_no_layer": -0.726}, "r2SCAN": {"vacuum_step_hafnia_less_silica_eV": 0.917, "slab_gap_eV": 3.55, "highest_filled_state_shares": {"O": 0.96, "Si": 0.0, "Hf": 0.04, "Pb": 0.0, "Li": 0.0}, "lowest_empty_state_shares": {"O": 0.7, "Si": 0.28, "Hf": 0.0, "Pb": 0.0, "Li": 0.02}, "threshold_shift_V": -2.305, "largest_force_left_eV_per_angstrom": 0.088, "dopants": {"Li": {"effective_coordination_number": 3.81, "oxygen_bond_angstrom": 1.997, "share_of_its_oxygens_on_Si": 0.46, "share_of_its_oxygens_on_Hf": 0.67}, "Pb": {"effective_coordination_number": 4.17, "oxygen_bond_angstrom": 2.438, "share_of_its_oxygens_on_Si": 0.11, "share_of_its_oxygens_on_Hf": 0.89}}, "Si_O_Si_bridges": 43, "oxygens_on_one_Si": 10, "O_O_bonds": 0}, "structure_from_the_learned_potentials": {"cell_angstrom": [10.5, 10.5, 28.0], "elements": "O O O Si O O Si Si O O O O O O Si O O Si Si O O O Si O O Si Si Si Si O O O Si Si O O O O O O O O O Si O Si O O O O O O Si Si Si O Si O Si O Si O O Si O Si Si O O O O O O O Hf O O O Hf O O O Hf O O O O Hf Hf Hf O Hf Hf Hf O Hf Hf O Hf O Hf Hf O O O Hf Hf O O O O O Hf O O O Hf O O O Hf Hf O Hf O Hf Hf O O O O O O O O O Hf O O O O O O O Pb Li Li O Li Li O Li O Pb O O Li", "tags": "0010101110110011100001100000111101010111100011001100110001111111000011002121222112111212221121211121112122122111121222122221211111122211222212121111111111111", "positions_angstrom": [[1.993, 1.491, 8.921], [4.124, 2.274, 7.524], [3.128, 9.726, 9.962], [9.264, 4.665, 6.0], [8.13, 0.854, 10.297], [5.684, 2.677, 5.493], [4.658, 9.985, 9.593], [3.854, 4.044, 11.223], [8.749, 2.476, 12.304], [8.797, 4.752, 7.555], [2.874, 8.85, 14.956], [0.906, 5.766, 9.778], [2.145, 7.383, 7.985], [10.11, 0.345, 8.677], [6.475, 5.336, 10.562], [1.132, 10.31, 11.779], [3.699, 3.461, 9.699], [0.971, 0.713, 7.914], [4.201, 2.12, 5.919], [4.209, 0.537, 5.557], [8.827, 8.846, 6.01], [4.464, 2.812, 12.122], [8.709, 10.242, 9.264], [0.707, 1.694, 6.631], [6.186, 9.282, 5.989], [2.077, 8.446, 6.752], [9.853, 7.606, 6.32], [4.667, 9.713, 6.377], [5.021, 1.254, 11.911], [1.18, 8.003, 17.515], [7.62, 4.774, 11.575], [6.495, 4.351, 9.213], [0.854, 7.152, 8.949], [8.89, 3.783, 11.341], [7.365, 2.613, 7.624], [4.992, 5.196, 11.172], [4.688, 10.034, 7.966], [5.821, 9.07, 10.216], [2.83, 8.277, 11.988], [0.91, 8.37, 10.031], [4.216, 0.307, 12.882], [10.065, 7.369, 7.946], [2.804, 2.816, 5.346], [7.881, 3.848, 8.542], [4.972, 0.999, 10.255], [8.122, 1.01, 11.913], [1.689, 9.894, 7.356], [1.978, 3.761, 7.623], [0.802, 6.6, 12.375], [6.865, 6.758, 9.967], [3.549, 8.567, 6.076], [7.71, 10.076, 8.013], [4.724, 5.844, 15.244], [1.006, 5.399, 11.385], [2.926, 2.761, 8.491], [8.186, 3.61, 5.327], [1.425, 3.113, 6.237], [7.36, 8.021, 12.235], [0.188, 10.418, 13.119], [9.086, 10.4, 12.584], [7.142, 8.203, 10.695], [10.342, 4.314, 11.682], [6.581, 1.137, 12.354], [1.993, 9.158, 10.977], [9.304, 6.249, 5.583], [7.235, 2.443, 6.002], [7.643, 9.903, 6.402], [7.726, 0.898, 5.711], [8.842, 3.403, 9.753], [2.43, 4.608, 11.67], [0.268, 4.088, 5.667], [0.856, 7.983, 5.768], [8.137, 4.72, 22.62], [9.724, 8.186, 19.127], [1.593, 2.967, 22.244], [8.523, 7.79, 15.091], [8.135, 1.22, 22.616], [0.122, 9.968, 20.859], [9.508, 8.217, 21.146], [4.693, 1.151, 18.985], [6.261, 6.185, 14.84], [0.12, 2.969, 20.857], [3.377, 1.129, 17.471], [1.079, 6.515, 15.083], [4.429, 4.295, 15.58], [2.845, 9.975, 20.661], [3.891, 1.429, 15.527], [1.594, 9.968, 22.247], [1.594, 6.466, 22.24], [6.845, 6.467, 22.248], [4.322, 6.701, 16.599], [0.436, 3.092, 18.475], [4.26, 8.22, 21.143], [0.178, 9.891, 18.46], [2.888, 8.22, 22.613], [5.708, 9.751, 18.577], [5.352, 6.522, 18.285], [4.401, 8.169, 19.061], [6.841, 2.967, 22.245], [6.201, 9.421, 14.845], [9.449, 2.463, 14.923], [2.236, 7.416, 13.673], [0.445, 1.219, 22.673], [7.109, 0.294, 17.624], [2.888, 4.717, 22.611], [9.508, 1.218, 21.145], [10.481, 7.957, 15.822], [5.697, 8.222, 22.673], [5.37, 2.967, 20.855], [2.211, 2.675, 17.679], [4.494, 9.858, 16.978], [1.936, 10.416, 17.86], [4.351, 10.11, 14.82], [2.847, 6.469, 20.657], [9.788, 4.703, 19.085], [5.372, 6.47, 20.858], [4.255, 1.217, 21.145], [0.447, 4.721, 22.67], [6.759, 8.109, 17.962], [8.096, 9.968, 20.662], [6.843, 9.968, 22.245], [9.506, 4.718, 21.146], [8.138, 8.218, 22.618], [7.991, 5.852, 15.838], [0.447, 8.215, 22.671], [0.421, 6.421, 18.585], [7.749, 9.916, 16.032], [0.336, 1.286, 13.957], [9.567, 6.506, 17.054], [10.143, 2.829, 16.698], [4.819, 4.744, 19.04], [8.095, 6.468, 20.662], [0.122, 6.467, 20.851], [5.696, 4.718, 22.67], [8.09, 1.128, 15.125], [10.085, 1.261, 19.019], [4.259, 4.718, 21.141], [5.694, 1.217, 22.671], [2.841, 2.964, 20.658], [2.887, 1.22, 22.621], [8.638, 4.29, 14.841], [8.092, 2.972, 20.661], [6.997, 5.459, 17.525], [5.374, 9.969, 20.852], [6.47, 3.223, 18.609], [9.096, 8.107, 12.989], [4.586, 2.829, 14.559], [1.52, 5.02, 17.834], [3.075, 8.412, 17.071], [8.171, 7.096, 18.631], [0.306, 8.993, 13.926], [6.694, 7.83, 13.919], [3.774, 6.25, 13.993], [2.043, 4.273, 15.803], [8.528, 8.832, 10.032], [9.721, 9.738, 16.698], [5.588, 2.374, 8.938]]}, "structure_after_r2SCAN": {"cell_angstrom": [10.5, 10.5, 28.0], "elements": "O O O Si O O Si Si O O O O O O Si O O Si Si O O O Si O O Si Si Si Si O O O Si Si O O O O O O O O O Si O Si O O O O O O Si Si Si O Si O Si O Si O O Si O Si Si O O O O O O O Hf O O O Hf O O O Hf O O O O Hf Hf Hf O Hf Hf Hf O Hf Hf O Hf O Hf Hf O O O Hf Hf O O O O O Hf O O O Hf O O O Hf Hf O Hf O Hf Hf O O O O O O O O O Hf O O O O O O O Pb Li Li O Li Li O Li O Pb O O Li", "tags": "0010101110110011100001100000111101010111100011001100110001111111000011002121222112111212221121211121112122122111121222122221211111122211222212121111111111111", "positions_angstrom": [[1.993, 1.491, 8.921], [4.124, 2.274, 7.524], [3.108, 9.723, 9.956], [9.264, 4.665, 6.0], [8.105, 0.862, 10.281], [5.684, 2.677, 5.493], [4.635, 9.989, 9.593], [3.853, 4.046, 11.211], [8.717, 2.464, 12.29], [8.797, 4.752, 7.555], [2.792, 8.802, 14.874], [0.889, 5.75, 9.743], [2.145, 7.383, 7.985], [10.11, 0.345, 8.677], [6.476, 5.344, 10.55], [1.106, 10.286, 11.778], [3.724, 3.455, 9.684], [0.971, 0.713, 7.914], [4.201, 2.12, 5.919], [4.209, 0.537, 5.557], [8.827, 8.846, 6.01], [4.44, 2.807, 12.11], [8.703, 10.247, 9.269], [0.707, 1.694, 6.631], [6.186, 9.282, 5.989], [2.077, 8.446, 6.752], [9.853, 7.606, 6.32], [4.667, 9.713, 6.377], [4.987, 1.246, 11.891], [1.042, 7.936, 17.49], [7.623, 4.774, 11.552], [6.494, 4.356, 9.202], [0.854, 7.152, 8.949], [8.882, 3.769, 11.334], [7.365, 2.613, 7.624], [4.994, 5.193, 11.156], [4.688, 10.034, 7.966], [5.802, 9.067, 10.186], [2.812, 8.224, 11.958], [0.898, 8.373, 10.013], [4.167, 0.275, 12.814], [10.065, 7.369, 7.946], [2.804, 2.816, 5.346], [7.881, 3.848, 8.542], [4.951, 1.003, 10.234], [8.086, 1.003, 11.901], [1.689, 9.894, 7.356], [1.978, 3.761, 7.623], [0.752, 6.584, 12.312], [6.862, 6.76, 9.937], [3.549, 8.567, 6.076], [7.71, 10.076, 8.013], [4.627, 5.767, 15.177], [0.988, 5.374, 11.349], [2.926, 2.761, 8.491], [8.186, 3.61, 5.327], [1.425, 3.113, 6.237], [7.285, 8.017, 12.216], [0.139, 10.388, 13.107], [9.044, 10.38, 12.545], [7.117, 8.207, 10.676], [10.346, 4.27, 11.652], [6.545, 1.141, 12.324], [1.979, 9.142, 10.982], [9.304, 6.249, 5.583], [7.235, 2.443, 6.002], [7.643, 9.903, 6.402], [7.726, 0.898, 5.711], [8.837, 3.389, 9.744], [2.417, 4.597, 11.62], [0.268, 4.088, 5.667], [0.856, 7.983, 5.768], [7.904, 4.653, 22.524], [9.538, 8.112, 19.034], [1.36, 2.9, 22.148], [8.404, 7.743, 15.021], [7.902, 1.154, 22.519], [-0.112, 9.902, 20.762], [9.275, 8.151, 21.049], [4.496, 1.093, 18.902], [6.148, 6.14, 14.751], [-0.114, 2.903, 20.76], [3.211, 1.069, 17.365], [0.995, 6.488, 15.04], [4.364, 4.22, 15.542], [2.611, 9.908, 20.564], [3.744, 1.386, 15.432], [1.361, 9.901, 22.15], [1.361, 6.4, 22.144], [6.611, 6.401, 22.152], [4.2, 6.643, 16.51], [0.306, 3.027, 18.447], [4.027, 8.153, 21.046], [0.049, 9.825, 18.419], [2.655, 8.153, 22.516], [5.55, 9.7, 18.518], [5.197, 6.472, 18.218], [4.214, 8.12, 18.956], [6.608, 2.9, 22.148], [6.109, 9.401, 14.77], [9.365, 2.429, 14.884], [2.169, 7.356, 13.649], [0.212, 1.152, 22.576], [6.922, 0.275, 17.544], [2.655, 4.65, 22.514], [9.274, 1.151, 21.048], [10.356, 7.899, 15.794], [5.464, 8.155, 22.576], [5.137, 2.9, 20.758], [2.075, 2.627, 17.606], [4.366, 9.814, 16.888], [1.768, 10.357, 17.708], [4.257, 10.067, 14.776], [2.613, 6.403, 20.56], [9.62, 4.63, 18.99], [5.139, 6.403, 20.762], [4.022, 1.15, 21.048], [0.214, 4.654, 22.574], [6.611, 8.078, 17.905], [7.862, 9.902, 20.565], [6.61, 9.901, 22.148], [9.273, 4.652, 21.049], [7.905, 8.151, 22.522], [7.869, 5.807, 15.765], [0.214, 8.149, 22.575], [0.264, 6.353, 18.547], [7.631, 9.892, 15.994], [0.283, 1.257, 13.938], [9.449, 6.426, 16.967], [10.04, 2.782, 16.649], [4.621, 4.695, 18.936], [7.861, 6.401, 20.566], [-0.111, 6.401, 20.754], [5.463, 4.651, 22.573], [8.01, 1.09, 15.052], [9.935, 1.19, 18.939], [4.026, 4.651, 21.044], [5.461, 1.151, 22.575], [2.608, 2.897, 20.561], [2.654, 1.153, 22.524], [8.534, 4.244, 14.779], [7.859, 2.905, 20.564], [6.848, 5.432, 17.445], [5.141, 9.902, 20.756], [6.226, 3.158, 18.487], [8.953, 8.177, 13.071], [4.422, 2.785, 14.472], [1.399, 4.965, 17.827], [2.948, 8.367, 17.044], [7.997, 7.001, 18.546], [0.217, 8.963, 13.901], [6.572, 7.802, 13.888], [3.674, 6.14, 13.914], [1.942, 4.228, 15.809], [8.512, 8.835, 10.03], [9.58, 9.675, 16.66], [5.564, 2.417, 8.969]]}, "run_times": ["melt and quench of 2 cells with the learned potential PET-MAD, 64 runs (157 atoms): 3,296 to 5,521 s each on 4 vCPUs (AMD EPYC, Intel Xeon).", "r²SCAN relaxation, 126 runs (157 atoms): 100 to 691 s each on 16 vCPUs (AMD EPYC, Intel Xeon).", "HSE06 single point, 4 runs (157 atoms): 333 to 671 s each on 16 vCPUs (AMD EPYC, Intel Xeon)."]}